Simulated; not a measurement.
{"formula": "Sc3Cu3GeSi2", "space_group": "P-62m", "property": "electron–phonon coupling and superconductivity", "method": {"name": "Harmonic phonons and their coupling to the electrons by linear response in r²SCAN, without spin–orbit coupling, and then the isotropic Eliashberg equations, with an assumed μ* of 0.13, the conventional value (arXiv:cond-mat/9604124), which we take at the phonons' root mean square energy", "program": "dft", "known_error": "In our tests on 39 superconductors it gave 0.3 to 5.5 times the measured transition temperature, and typically 1.3 times, on 20 its λ was typically 1.5 times the value inferred from experiment, and a few metals that hardly superconduct, or don't, got transitions of up to 12 K."}, "notes": ["The mesh of phonons stands for a supercell 12 Å wide. The electrons' smearing of 0.4 eV, with which the phonons were calculated, can hide a weak charge-density wave. For the sums over the Fermi surface, the phonons and their coupling were interpolated onto a much denser mesh.", "A transition temperature of zero means that none was found down to 0.1 K."], "structure": {"cell": {"a": 6.414, "c": 3.964}, "sites": [["Sc", "3f", 0.4312, 0, 0], ["Cu", "3g", 0.7502, 0, 0.5], ["Ge", "1a", 0, 0, 0], ["Si", "2d", "1/3", "2/3", 0.5]], "relaxed_in": "r²SCAN", "starting_structure": "a calculated one from the Open Quantum Materials Database"}, "values": {"electron_phonon_coupling_lambda": 0.12, "lambda_by_the_element_that_moves": {"Sc": 0.04, "Cu": 0.04, "Ge": 0.01, "Si": 0.03}, "three_lowest_branches_share_of_lambda_percent": 20, "most_strongly_coupled_share_of_the_zone_that_gives_half_of_lambda_percent": 12, "superconducting_temperature_K": 0.0, "superconducting_temperature_at_other_mu_star_K": {"0.10": 0, "0.16": 0}, "superconducting_temperature_anisotropic_K": 0.0, "sommerfeld_coefficient_with_phonon_enhancement_mJ_per_K2_per_mol_of_formula_units": 3.9, "states_of_both_spins_at_fermi_level_per_eV_per_atom": 0.16, "plasma_energy_eV": 2.2, "root_mean_square_fermi_speed_1e6_m_per_s": 0.42, "coupling_weighted_logarithmic_mean_phonon_energy_meV": 22, "coupling_weighted_root_mean_square_phonon_energy_meV": 27, "lambda_times_mean_square_phonon_energy_meV2": 88, "phonon_energy_below_which_half_of_lambda_lies_meV": 24, "highest_phonon_energy_meV": 48}, "ground_state": {"method": "r²SCAN", "program": "dft", "energy_above_hull_meV_per_atom": 11, "magnetic_order": "none"}, "notes_on_the_results": {"notes": ["With an eighth of the points on the mesh for the Fermi surface, λ comes out 2% higher. The full mesh's density of states is within 3% of the converged one. The phonons' own mesh wasn't refined. At q = (0, 0, 0.5) and q = (0.5, 0, 0.5) in the reciprocal axes of the cell that is given, where a distortion would double the primitive cell, the phonons are merely interpolated, so an instability there could be missed."]}, "run_times": {"this_property": ["r²SCAN single point, 2 runs (9 atoms): 13 s (96 k-points) and 43 s (832 k-points) on 4 vCPUs (Intel Xeon).", "r²SCAN relaxation (9 atoms, 360 k-points, 2 steps): 33 s on 4 vCPUs (Intel Xeon).", "r²SCAN DFPT electron–phonon coupling with its ground state, Boltzmann resistivity and Eliashberg equations (9 atoms, 324 k-points, 12-point q-mesh, 6,144-point fine k- and q-mesh): 9.7 min on 60 vCPUs (Intel Xeon).", "Together these used 9.8 vCPU-hours."]}}